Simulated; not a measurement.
{"formula": "Ba2Ga5Al3", "space_group": "P-4m2", "property": "relaxed structure and formation energy", "method": {"name": "r²SCAN", "program": "dft", "known_error": "On alloys and other crystals with few anions or none in our tests, it missed measured formation enthalpies by 0.05 eV per atom and volumes by 1.5% on average. Its competing phases and elements may have used any of our builds. Put on one zero, their energies agreed within 0.13 meV per atom in nine of ten, but about one magnetic run in fifty ended in another state."}, "notes": ["A learned potential took the relaxation's first steps, and DFT finished it. No distortion of lower symmetry was looked for, except any that an order of spins or orbitals brings, so the crystal may be unstable against one.", "The hull is built from a list of measured and predicted phases of these elements, in the same method. Most of those were relaxed by a learned potential and then loosely by DFT, which in a few left the potential's cell as it was.", "The states at the Fermi level are averaged over about 0.1 eV.", "A label such as Ga1 counts that element's sites, in the structure's order.", "The formation energy is relative to bcc Ba, α-Ga and fcc Al."], "structure": {"cell": {"a": 4.563, "c": 10.953}, "sites": [["Ba", "2g", 0, 0.5, 0.2446], ["Ga", "1a", 0, 0, 0], ["Ga", "1b", 0.5, 0.5, 0], ["Ga", "1c", 0.5, 0.5, 0.5], ["Ga", "2g", 0, 0.5, 0.872], ["Al", "1d", 0, 0, 0.5], ["Al", "2g", 0, 0.5, 0.6315]], "relaxed_in": "r²SCAN", "before_relaxation": {"source": "a calculated one from the Alexandria database", "space_group": "P-4m2", "cell": {"a": 4.581, "c": 11.115}, "sites": [["Ba", "2g", 0, 0.5, 0.2464], ["Ga", "1a", 0, 0, 0], ["Ga", "1b", 0.5, 0.5, 0], ["Ga", "1c", 0.5, 0.5, 0.5], ["Ga", "2g", 0, 0.5, 0.871], ["Al", "1d", 0, 0, 0.5], ["Al", "2g", 0, 0.5, 0.6309]]}}, "values": {"formation_energy_eV_per_atom": -0.422, "energy_above_hull_meV_per_atom": 34, "cohesive_energy_eV_per_atom": 3.33, "band_gap_eV": 0.0, "states_at_fermi_level_per_eV_per_atom": 0.23, "unenhanced_sommerfeld_coefficient_mJ_per_K2_per_mol_of_atoms": 0.54, "density_g_per_cm3": 5.13, "volume_Å3_per_atom": 22.8, "magnetic_order": "none", "dimensions_of_bonding": 3, "is_polar": false, "nearest_neighbours_Å": {"Ga–Al": 2.63, "Ga–Ga": 2.68, "Al–Al": 2.7, "Ba–Ga": 3.47}, "neighbours": {"Ba": "10 Ga (4 at 3.47, 4 at 3.52 and 2 at 3.61 Å) and 6 Al (4 at 3.50 and 2 at 3.61 Å)", "Ga1 and Ga2": "8 Ga (4 at 2.68 and 4 at 3.23 Å) and 4 Ba at 3.52 Å [distorted cuboctahedron]", "Ga3": "8 Al (4 at 2.70 and 4 at 3.23 Å) and 4 Ba at 3.61 Å [distorted cuboctahedron]", "Ga4": "1 Al at 2.63 Å, 4 Ga at 2.68 Å and 4 Ba at 3.47 Å", "Al1": "4 Al at 2.70 Å, 4 Ga at 3.23 Å and 4 Ba at 3.61 Å [distorted cuboctahedron]", "Al2": "3 Ga (1 at 2.63 and 2 at 2.70 Å), 2 Al at 2.70 Å and 4 Ba at 3.50 Å"}, "lowest_mixture_of_other_formulas": [{"formula": "BaGa2Al2", "space_group": "I4/mmm", "share_of_atoms": 0.75, "formation_energy_eV_per_atom": -0.438, "structure_is_from": "the Materials Project"}, {"formula": "BaGa4", "space_group": "I4/mmm", "share_of_atoms": 0.25, "formation_energy_eV_per_atom": -0.509, "structure_is_from": "the Materials Project"}], "energy_above_that_mixture_meV_per_atom": 34}, "notes_on_the_results": {"notes": ["Another structure of this formula, one from Alexandria in space group Ibam, lies 17 meV per atom below the crystal. That structure has a formation energy of −0.439 eV per atom and 22.7 Å³ per atom, and is listed with 20 atoms in its primitive cell. On its own mesh of k-points, that structure's gap is zero in r²SCAN.", "No moments survive from a start with parallel spins.", "Its electrons could fill whole bands, but these overlap the next by at least 0.71 eV."]}, "run_times": {"relaxation_and_ground_state": ["The learned potential PET-MAD, first guess at the structure, which DFT may not use (10 atoms): 13 s on 4 vCPUs (Intel Xeon).", "r²SCAN single point, 4 runs (10 atoms): from 10 s (144 k-points, light settings) to 20 s (384 k-points) on 4 vCPUs (AMD EPYC), summing to 61 s.", "r²SCAN relaxation (10 atoms, 192 k-points, 5 steps): 9 s on 16 vCPUs (AMD EPYC).", "r²SCAN single point with band energies (10 atoms, 196 k-points, bands at 121 k-points): 10 s on 16 vCPUs (AMD EPYC).", "Together these used 10 vCPU-minutes."]}}